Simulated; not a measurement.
{"series": "A molecule breaks one of a surface atom's bonds (the etchant: HF; the proton's relay: none; the surface: Si₀.₅Ge₀.₅(100)-(2×1), with one H on each dimer atom; the site: 1; the atom's end groups: F; the atom's bonds to the solid: 3; the kind of bond: one to the solid)", "what_changes": "the bond", "about": "These values are gathered from the members' own records, and the series may have further members that aren't given here. A pair of members is compared in the methods that have both. The methods disagree on it if two put it in opposite orders, each by more than any stated margin, and it's otherwise too close to tell if one is within that margin. Signs are counted likewise. A percentage is null where the mean size is within the margin. Agreement between methods doesn't show that they're right.", "quantities": [{"quantity": "the barrier from the lowest earlier minimum on the surface to the saddle, in eV", "methods_and_checks": ["Plane-wave PAW DFT on slabs in the DFT code, with no zero-point terms. A learned potential proposed the structures, r²SCAN+rVV10 converged them, and any other method is a single point on those. Where 17 saddles from the same search were set against experiments, mostly for small molecules on silicon and metals, r²SCAN+rVV10's energy from the gas was off by 0.38 eV on average (70% of their mean size), and too low in 16. Against seven measured activation energies of eliminations from silanes, halodisilanes and germanes in the gas, r²SCAN+rVV10 with zero-point terms was off by 0.18 eV on average (8%), and missed our mark on the changes between like reactions (0.28 eV off, or about 100% of their mean size). On those molecules ωB97M-V (7%) and CCSD(T) (5%) met our marks. The highest step of one atom's removal didn't predict the measured activation energies of eight whole etches of Si and SiO₂, and missed our mark. Three of those, all by halogens or their atoms, had a stage for which no path to a stable product was found, and the other five were off by 0.8 eV on average (about 80%). RPBE has no dispersion term, so can put a state that dispersion binds, as it does a large adsorbed molecule, far too high. The methods' agreement is therefore also counted without it."], "members": [{"member": "to *Ge (a back bond)", "note": "Its own record lists a doubt.", "r²SCAN+rVV10": 1.7, "HSE06-D3(BJ)": 1.87, "rev-vdW-DF2": 1.62, "RPBE": 1.68, "ωB97M-V": 1.93}, {"member": "to *SiH (a dimer bond)", "note": "Its own record lists a doubt.", "r²SCAN+rVV10": 1.6, "HSE06-D3(BJ)": 1.66, "rev-vdW-DF2": 1.49, "RPBE": 1.53, "ωB97M-V": 1.8}], "agreement": {"margin": 0.03, "all methods but RPBE": {"on_each_member's_sign": {"agree": 2, "disagree": 0}, "on_each_pair's_order": {"agree": 1, "disagree": 0}}, "all methods": {"on_each_member's_sign": {"agree": 2, "disagree": 0}, "on_each_pair's_order": {"agree": 1, "disagree": 0}}, "HSE06-D3(BJ) against r²SCAN+rVV10": {"on_each_member's_sign": {"agree": 2, "disagree": 0}, "on_each_pair's_order": {"agree": 1, "disagree": 0}, "mean_difference": 0.115, "mean_absolute_difference_as_percent_of_the_mean_size": 7.0, "mean_absolute_difference_in_changes_between_members_as_percent_of_their_mean_size": 110.0}, "rev-vdW-DF2 against r²SCAN+rVV10": {"on_each_member's_sign": {"agree": 2, "disagree": 0}, "on_each_pair's_order": {"agree": 1, "disagree": 0}, "mean_difference": -0.095, "mean_absolute_difference_as_percent_of_the_mean_size": 5.8, "mean_absolute_difference_in_changes_between_members_as_percent_of_their_mean_size": 30.0}, "ωB97M-V against r²SCAN+rVV10": {"on_each_member's_sign": {"agree": 2, "disagree": 0}, "on_each_pair's_order": {"agree": 1, "disagree": 0}, "mean_difference": 0.215, "mean_absolute_difference_as_percent_of_the_mean_size": 13.0, "mean_absolute_difference_in_changes_between_members_as_percent_of_their_mean_size": 30.0}, "RPBE against r²SCAN+rVV10": {"on_each_member's_sign": {"agree": 2, "disagree": 0}, "on_each_pair's_order": {"agree": 1, "disagree": 0}, "mean_difference": -0.045, "mean_absolute_difference_as_percent_of_the_mean_size": 2.7, "mean_absolute_difference_in_changes_between_members_as_percent_of_their_mean_size": 50.0}}}, {"quantity": "the largest rise on the whole way from the reactants to the products, any desorption included, in eV", "methods_and_checks": ["Plane-wave PAW DFT on slabs in the DFT code, with no zero-point terms. A learned potential proposed the structures, r²SCAN+rVV10 converged them, and any other method is a single point on those. Where 17 saddles from the same search were set against experiments, mostly for small molecules on silicon and metals, r²SCAN+rVV10's energy from the gas was off by 0.38 eV on average (70% of their mean size), and too low in 16. Against seven measured activation energies of eliminations from silanes, halodisilanes and germanes in the gas, r²SCAN+rVV10 with zero-point terms was off by 0.18 eV on average (8%), and missed our mark on the changes between like reactions (0.28 eV off, or about 100% of their mean size). On those molecules ωB97M-V (7%) and CCSD(T) (5%) met our marks. The highest step of one atom's removal didn't predict the measured activation energies of eight whole etches of Si and SiO₂, and missed our mark. Three of those, all by halogens or their atoms, had a stage for which no path to a stable product was found, and the other five were off by 0.8 eV on average (about 80%). RPBE has no dispersion term, so can put a state that dispersion binds, as it does a large adsorbed molecule, far too high. The methods' agreement is therefore also counted without it."], "members": [{"member": "to *Ge (a back bond)", "note": "Its own record lists a doubt.", "r²SCAN+rVV10": 1.7, "HSE06-D3(BJ)": 1.87, "rev-vdW-DF2": 1.62, "RPBE": 1.68, "ωB97M-V": 1.93}, {"member": "to *SiH (a dimer bond)", "note": "Its own record lists a doubt.", "r²SCAN+rVV10": 1.6, "HSE06-D3(BJ)": 1.66, "rev-vdW-DF2": 1.49, "RPBE": 1.53, "ωB97M-V": 1.8}], "agreement": {"margin": 0.03, "all methods but RPBE": {"on_each_member's_sign": {"agree": 2, "disagree": 0}, "on_each_pair's_order": {"agree": 1, "disagree": 0}}, "all methods": {"on_each_member's_sign": {"agree": 2, "disagree": 0}, "on_each_pair's_order": {"agree": 1, "disagree": 0}}, "HSE06-D3(BJ) against r²SCAN+rVV10": {"on_each_member's_sign": {"agree": 2, "disagree": 0}, "on_each_pair's_order": {"agree": 1, "disagree": 0}, "mean_difference": 0.115, "mean_absolute_difference_as_percent_of_the_mean_size": 7.0, "mean_absolute_difference_in_changes_between_members_as_percent_of_their_mean_size": 110.0}, "rev-vdW-DF2 against r²SCAN+rVV10": {"on_each_member's_sign": {"agree": 2, "disagree": 0}, "on_each_pair's_order": {"agree": 1, "disagree": 0}, "mean_difference": -0.095, "mean_absolute_difference_as_percent_of_the_mean_size": 5.8, "mean_absolute_difference_in_changes_between_members_as_percent_of_their_mean_size": 30.0}, "ωB97M-V against r²SCAN+rVV10": {"on_each_member's_sign": {"agree": 2, "disagree": 0}, "on_each_pair's_order": {"agree": 1, "disagree": 0}, "mean_difference": 0.215, "mean_absolute_difference_as_percent_of_the_mean_size": 13.0, "mean_absolute_difference_in_changes_between_members_as_percent_of_their_mean_size": 30.0}, "RPBE against r²SCAN+rVV10": {"on_each_member's_sign": {"agree": 2, "disagree": 0}, "on_each_pair's_order": {"agree": 1, "disagree": 0}, "mean_difference": -0.045, "mean_absolute_difference_as_percent_of_the_mean_size": 2.7, "mean_absolute_difference_in_changes_between_members_as_percent_of_their_mean_size": 50.0}}}, {"quantity": "the saddle's energy from the gas, in eV", "methods_and_checks": ["Plane-wave PAW DFT on slabs in the DFT code, with no zero-point terms. A learned potential proposed the structures, r²SCAN+rVV10 converged them, and any other method is a single point on those. Where 17 saddles from the same search were set against experiments, mostly for small molecules on silicon and metals, r²SCAN+rVV10's energy from the gas was off by 0.38 eV on average (70% of their mean size), and too low in 16. Against seven measured activation energies of eliminations from silanes, halodisilanes and germanes in the gas, r²SCAN+rVV10 with zero-point terms was off by 0.18 eV on average (8%), and missed our mark on the changes between like reactions (0.28 eV off, or about 100% of their mean size). On those molecules ωB97M-V (7%) and CCSD(T) (5%) met our marks. The highest step of one atom's removal didn't predict the measured activation energies of eight whole etches of Si and SiO₂, and missed our mark. Three of those, all by halogens or their atoms, had a stage for which no path to a stable product was found, and the other five were off by 0.8 eV on average (about 80%). RPBE has no dispersion term, so can put a state that dispersion binds, as it does a large adsorbed molecule, far too high. The methods' agreement is therefore also counted without it."], "members": [{"member": "to *Ge (a back bond)", "note": "Its own record lists a doubt.", "r²SCAN+rVV10": 1.15, "HSE06-D3(BJ)": 1.39, "rev-vdW-DF2": 1.12, "RPBE": 1.49, "ωB97M-V": 1.39}, {"member": "to *SiH (a dimer bond)", "note": "Its own record lists a doubt.", "r²SCAN+rVV10": 1.05, "HSE06-D3(BJ)": 1.18, "rev-vdW-DF2": 0.99, "RPBE": 1.33, "ωB97M-V": 1.26}], "agreement": {"margin": 0.03, "all methods but RPBE": {"on_each_member's_sign": {"agree": 2, "disagree": 0}, "on_each_pair's_order": {"agree": 1, "disagree": 0}}, "all methods": {"on_each_member's_sign": {"agree": 2, "disagree": 0}, "on_each_pair's_order": {"agree": 1, "disagree": 0}}, "HSE06-D3(BJ) against r²SCAN+rVV10": {"on_each_member's_sign": {"agree": 2, "disagree": 0}, "on_each_pair's_order": {"agree": 1, "disagree": 0}, "mean_difference": 0.185, "mean_absolute_difference_as_percent_of_the_mean_size": 16.8, "mean_absolute_difference_in_changes_between_members_as_percent_of_their_mean_size": 110.0}, "rev-vdW-DF2 against r²SCAN+rVV10": {"on_each_member's_sign": {"agree": 2, "disagree": 0}, "on_each_pair's_order": {"agree": 1, "disagree": 0}, "mean_difference": -0.045, "mean_absolute_difference_as_percent_of_the_mean_size": 4.1, "mean_absolute_difference_in_changes_between_members_as_percent_of_their_mean_size": 30.0}, "ωB97M-V against r²SCAN+rVV10": {"on_each_member's_sign": {"agree": 2, "disagree": 0}, "on_each_pair's_order": {"agree": 1, "disagree": 0}, "mean_difference": 0.225, "mean_absolute_difference_as_percent_of_the_mean_size": 20.5, "mean_absolute_difference_in_changes_between_members_as_percent_of_their_mean_size": 30.0}, "RPBE against r²SCAN+rVV10": {"on_each_member's_sign": {"agree": 2, "disagree": 0}, "on_each_pair's_order": {"agree": 1, "disagree": 0}, "mean_difference": 0.31, "mean_absolute_difference_as_percent_of_the_mean_size": 28.2, "mean_absolute_difference_in_changes_between_members_as_percent_of_their_mean_size": 60.0}}}, {"quantity": "the adsorption energy, in eV", "methods_and_checks": ["Plane-wave PAW DFT on slabs in the DFT code, with no zero-point terms. A learned potential proposed the structures, r²SCAN+rVV10 converged them, and any other method is a single point on those. Where 17 saddles from the same search were set against experiments, mostly for small molecules on silicon and metals, r²SCAN+rVV10's energy from the gas was off by 0.38 eV on average (70% of their mean size), and too low in 16. Against seven measured activation energies of eliminations from silanes, halodisilanes and germanes in the gas, r²SCAN+rVV10 with zero-point terms was off by 0.18 eV on average (8%), and missed our mark on the changes between like reactions (0.28 eV off, or about 100% of their mean size). On those molecules ωB97M-V (7%) and CCSD(T) (5%) met our marks. The highest step of one atom's removal didn't predict the measured activation energies of eight whole etches of Si and SiO₂, and missed our mark. Three of those, all by halogens or their atoms, had a stage for which no path to a stable product was found, and the other five were off by 0.8 eV on average (about 80%). RPBE has no dispersion term, so can put a state that dispersion binds, as it does a large adsorbed molecule, far too high. The methods' agreement is therefore also counted without it."], "members": [{"member": "to *Ge (a back bond)", "note": "Its own record lists a doubt.", "r²SCAN+rVV10": -0.55, "HSE06-D3(BJ)": -0.48, "rev-vdW-DF2": -0.5, "RPBE": -0.2, "ωB97M-V": -0.53}, {"member": "to *SiH (a dimer bond)", "note": "Its own record lists a doubt.", "r²SCAN+rVV10": -0.55, "HSE06-D3(BJ)": -0.48, "rev-vdW-DF2": -0.5, "RPBE": -0.2, "ωB97M-V": -0.53}], "agreement": {"margin": 0.03, "all methods but RPBE": {"on_each_member's_sign": {"agree": 2, "disagree": 0}, "on_each_pair's_order": {"agree": 0, "disagree": 0, "too_close_to_tell": 1}}, "all methods": {"on_each_member's_sign": {"agree": 2, "disagree": 0}, "on_each_pair's_order": {"agree": 0, "disagree": 0, "too_close_to_tell": 1}}, "HSE06-D3(BJ) against r²SCAN+rVV10": {"on_each_member's_sign": {"agree": 2, "disagree": 0}, "on_each_pair's_order": {"agree": 0, "disagree": 0, "too_close_to_tell": 1}, "mean_difference": 0.07, "mean_absolute_difference_as_percent_of_the_mean_size": 12.7, "mean_absolute_difference_in_changes_between_members_as_percent_of_their_mean_size": null}, "rev-vdW-DF2 against r²SCAN+rVV10": {"on_each_member's_sign": {"agree": 2, "disagree": 0}, "on_each_pair's_order": {"agree": 0, "disagree": 0, "too_close_to_tell": 1}, "mean_difference": 0.05, "mean_absolute_difference_as_percent_of_the_mean_size": 9.1, "mean_absolute_difference_in_changes_between_members_as_percent_of_their_mean_size": null}, "ωB97M-V against r²SCAN+rVV10": {"on_each_member's_sign": {"agree": 2, "disagree": 0}, "on_each_pair's_order": {"agree": 0, "disagree": 0, "too_close_to_tell": 1}, "mean_difference": 0.02, "mean_absolute_difference_as_percent_of_the_mean_size": 3.6, "mean_absolute_difference_in_changes_between_members_as_percent_of_their_mean_size": null}, "RPBE against r²SCAN+rVV10": {"on_each_member's_sign": {"agree": 2, "disagree": 0}, "on_each_pair's_order": {"agree": 0, "disagree": 0, "too_close_to_tell": 1}, "mean_difference": 0.35, "mean_absolute_difference_as_percent_of_the_mean_size": 63.6, "mean_absolute_difference_in_changes_between_members_as_percent_of_their_mean_size": null}}}, {"quantity": "the reaction energy, in eV", "methods_and_checks": ["Plane-wave PAW DFT on slabs in the DFT code, with no zero-point terms. A learned potential proposed the structures, r²SCAN+rVV10 converged them, and any other method is a single point on those. Where 17 saddles from the same search were set against experiments, mostly for small molecules on silicon and metals, r²SCAN+rVV10's energy from the gas was off by 0.38 eV on average (70% of their mean size), and too low in 16. Against seven measured activation energies of eliminations from silanes, halodisilanes and germanes in the gas, r²SCAN+rVV10 with zero-point terms was off by 0.18 eV on average (8%), and missed our mark on the changes between like reactions (0.28 eV off, or about 100% of their mean size). On those molecules ωB97M-V (7%) and CCSD(T) (5%) met our marks. The highest step of one atom's removal didn't predict the measured activation energies of eight whole etches of Si and SiO₂, and missed our mark. Three of those, all by halogens or their atoms, had a stage for which no path to a stable product was found, and the other five were off by 0.8 eV on average (about 80%). RPBE has no dispersion term, so can put a state that dispersion binds, as it does a large adsorbed molecule, far too high. The methods' agreement is therefore also counted without it."], "members": [{"member": "to *Ge (a back bond)", "note": "Its own record lists a doubt.", "r²SCAN+rVV10": -0.07, "HSE06-D3(BJ)": 0.16, "rev-vdW-DF2": 0.02, "RPBE": 0.35, "ωB97M-V": -0.02}, {"member": "to *SiH (a dimer bond)", "note": "Its own record lists a doubt.", "r²SCAN+rVV10": -0.82, "HSE06-D3(BJ)": -0.61, "rev-vdW-DF2": -0.69, "RPBE": -0.28, "ωB97M-V": -0.85}], "agreement": {"margin": 0.03, "all methods but RPBE": {"on_each_member's_sign": {"agree": 1, "disagree": 1}, "on_each_pair's_order": {"agree": 1, "disagree": 0}}, "all methods": {"on_each_member's_sign": {"agree": 1, "disagree": 1}, "on_each_pair's_order": {"agree": 1, "disagree": 0}}, "HSE06-D3(BJ) against r²SCAN+rVV10": {"on_each_member's_sign": {"agree": 1, "disagree": 1}, "on_each_pair's_order": {"agree": 1, "disagree": 0}, "mean_difference": 0.22, "mean_absolute_difference_as_percent_of_the_mean_size": 49.4, "mean_absolute_difference_in_changes_between_members_as_percent_of_their_mean_size": 2.7}, "rev-vdW-DF2 against r²SCAN+rVV10": {"on_each_member's_sign": {"agree": 1, "disagree": 0, "too_close_to_tell": 1}, "on_each_pair's_order": {"agree": 1, "disagree": 0}, "mean_difference": 0.11, "mean_absolute_difference_as_percent_of_the_mean_size": 24.7, "mean_absolute_difference_in_changes_between_members_as_percent_of_their_mean_size": 5.3}, "ωB97M-V against r²SCAN+rVV10": {"on_each_member's_sign": {"agree": 1, "disagree": 0, "too_close_to_tell": 1}, "on_each_pair's_order": {"agree": 1, "disagree": 0}, "mean_difference": 0.01, "mean_absolute_difference_as_percent_of_the_mean_size": 9.0, "mean_absolute_difference_in_changes_between_members_as_percent_of_their_mean_size": 10.7}, "RPBE against r²SCAN+rVV10": {"on_each_member's_sign": {"agree": 1, "disagree": 1}, "on_each_pair's_order": {"agree": 1, "disagree": 0}, "mean_difference": 0.48, "mean_absolute_difference_as_percent_of_the_mean_size": 107.9, "mean_absolute_difference_in_changes_between_members_as_percent_of_their_mean_size": 16.0}}}]}